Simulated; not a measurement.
{"formula": "Ca3Pt8As", "space_group": "R3m", "property": "relaxed structure and formation energy", "method": {"name": "r²SCAN", "program": "our DFT code", "known_error": "On alloys and other crystals with few anions or none in our tests, it missed measured formation enthalpies by 0.05 eV per atom and volumes by 1.5% on average. Its competing phases and elements may have used any of our builds. Put on one zero, their energies agreed within 0.13 meV per atom in nine of ten, but about one magnetic run in fifty ended in another state."}, "notes": ["A learned potential took the relaxation's first steps, and DFT finished it. No distortion of lower symmetry was looked for, except any that an order of spins or orbitals brings, so the crystal may be unstable against one.", "The values with spin–orbit coupling rest on a further run, with no atom moved. All the others leave it out. In our tests on six compounds, our DFT code and VASP differed by 0.01 eV per atom on average in the coupling's effect on the formation energy.", "The hull is built from a list of measured and predicted phases of these elements, in the same method. Most of those were relaxed by a learned potential and then loosely by DFT, which in a few left the potential's cell as it was.", "In our tests the cohesive energies of 22 transition metals missed by 0.4 eV per atom on average, and a compound carries its elements' errors in proportion.", "The states at the Fermi level are averaged over about 0.1 eV.", "A label such as Ca1 counts that element's sites, in the structure's order.", "The formation energy is relative to fcc Ca, fcc Pt and black As (not its usual form).", "Our list of phases has no other structure of this formula, so none was compared."], "structure": {"cell": {"a": 5.431, "c": 26.601}, "sites": [["Ca", "3a", 0, 0, 0], ["Ca", "3a", 0, 0, 0.133], ["Ca", "3a", 0, 0, 0.5221], ["Pt", "3a", 0, 0, 0.3175], ["Pt", "3a", 0, 0, 0.8218], ["Pt", "9b", 0.1615, 0.8385, 0.4061], ["Pt", "9b", 0.1673, 0.8327, 0.9026], ["As", "3a", 0, 0, 0.6704]], "relaxed_in": "r²SCAN", "before_relaxation": {"source": "a calculated one from the Alexandria database", "space_group": "R3m", "cell": {"a": 5.478, "c": 26.697}, "sites": [["Ca", "3a", 0, 0, 0], ["Ca", "3a", 0, 0, 0.1327], ["Ca", "3a", 0, 0, 0.5219], ["Pt", "3a", 0, 0, 0.3173], ["Pt", "3a", 0, 0, 0.8211], ["Pt", "9b", 0.1618, 0.8382, 0.4052], ["Pt", "9b", 0.1672, 0.8328, 0.9023], ["As", "3a", 0, 0, 0.6681]]}}, "values": {"formation_energy_eV_per_atom": -0.806, "energy_above_hull_meV_per_atom": 65, "cohesive_energy_eV_per_atom": 5.35, "band_gap_eV": 0.0, "states_at_fermi_level_per_eV_per_atom": 0.44, "unenhanced_sommerfeld_coefficient_mJ_per_K2_per_mol_of_atoms": 1.03, "density_g_per_cm3": 12.87, "volume_Å3_per_atom": 18.87, "magnetic_order": "none", "formation_energy_with_spin_orbit_eV_per_atom": -0.776, "band_gap_with_spin_orbit_eV": 0.0, "states_at_fermi_level_with_spin_orbit_per_eV_per_atom": 0.46, "dimensions_of_bonding": 3, "is_polar": true, "nearest_neighbours_Å": {"Pt–As": 2.45, "Pt–Pt": 2.63, "Ca–Pt": 2.99}, "neighbours": {"Ca1": "12 Pt (3 at 3.03, 3 at 3.16 and 6 at 3.34 Å), 3 As at 3.14 Å and 1 Ca at 3.54 Å", "Ca2": "12 Pt (9 at 3.15 and 3 at 3.19 Å) and 4 Ca (3 at 3.47 and 1 at 3.54 Å)", "Ca3": "12 Pt (6 at 2.99, 3 at 3.26 and 3 at 3.44 Å) and 3 Ca at 3.47 Å", "Pt1": "6 Pt (3 at 2.67 and 3 at 2.81 Å), 3 Ca at 3.16 Å and 3 As at 3.18 Å", "Pt2": "6 Pt (3 at 2.66 and 3 at 2.72 Å) and 6 Ca (3 at 3.19 and 3 at 3.26 Å) [icosahedron]", "Pt3": "1 As at 2.45 Å, 6 Pt at 2.63 to 2.81 Å and 5 Ca (2 at 3.15, 2 at 3.34 and 1 at 3.44 Å)", "Pt4": "6 Pt at 2.66 to 2.73 Å and 4 Ca (2 at 2.99, 1 at 3.03 and 1 at 3.15 Å)", "As": "6 Pt (3 at 2.45 and 3 at 3.18 Å) and 3 Ca at 3.14 Å"}, "lowest_mixture_of_other_formulas": [{"formula": "CaPt3", "space_group": "R-3m", "share_of_atoms": 0.556, "formation_energy_eV_per_atom": -0.824, "structure_is_by_analogy": true}, {"formula": "CaPt2", "space_group": "Fd-3m", "share_of_atoms": 0.292, "formation_energy_eV_per_atom": -1.024, "structure_is_from": "the Materials Project"}, {"formula": "CaPt4As6", "space_group": "C2/c", "share_of_atoms": 0.153, "formation_energy_eV_per_atom": -0.748, "structure_is_by_analogy": true}], "energy_above_that_mixture_meV_per_atom": 65}, "notes_on_the_results": {"notes": ["Through its 3 As, Ca1 shares edges with 3 Pt, and corners with 6 Ca (Ca–As–Ca 120°) and 12 Pt. Through its 3 As, Pt1 shares edges with 3 Ca, and corners with 3 Ca and 15 Pt (Pt–As–Pt 58 to 117°). Through its 1 As, Pt3 shares corners with 3 Ca and 5 Pt (Pt–As–Pt 58 to 117°).", "No lower state came from starting with parallel spins."]}, "run_times": {"relaxation_and_ground_state": ["The learned potential PET-MAD, first guess at the structure, which DFT may not use (12 atoms): 12 s on 4 vCPUs (AMD EPYC).", "Our DFT code, r²SCAN single point, 5 runs (12 atoms): from 16 s (49 k-points, spin-polarised) to 35 s (500 k-points) on 4 vCPUs, summing to 2.2 min.", "Our DFT code, r²SCAN relaxation (12 atoms, 196 k-points, 6 steps): 14 s on 16 vCPUs (AMD EPYC).", "Our DFT code, r²SCAN single point with band energies (12 atoms, 196 k-points, bands at 98 k-points): 18 s on 16 vCPUs (AMD EPYC).", "Our DFT code, r²SCAN single point with density of states (12 atoms, 108 k-points, 864-point k-mesh for the density of states): 16 s on 16 vCPUs (AMD EPYC).", "Our DFT code, r²SCAN+SOC single point with density of states (12 atoms, 108 k-points, 864-point k-mesh for the density of states): 43 s on 16 vCPUs (AMD EPYC).", "Together these used 34 vCPU-minutes."]}}